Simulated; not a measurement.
{"formula": "MgHf2Zr3N6", "space_group": "C2/m", "property": "electric field gradients and quadrupole couplings", "method": {"name": "r²SCAN", "program": "dft", "known_error": "In our tests on 74 crystals, 83 quadrupole couplings of various elements lay typically 10% from the measured ones, and within 25% four times in five, though small ones can be far off."}, "notes": ["The gradients are for atoms at rest. Vzz is the tensor's principal value of largest size. A coupling is the size of eQVzz/h, for the isotope's tabulated quadrupole moment Q (Stone, IAEA, INDC(NDS)-0833, 2021). A site's number counts its element's sites in the structure's order.", "Spin–orbit coupling is left out, which can move the gradients at and beside Hf. In our tests it moved some heavy elements' by next to nothing, and Bi's in Bi₂Se₃ by over half."], "caution": "Some of these results are doubtful; see the notes after them.", "values": {"sites": {"Mg": {"Vzz_1e21_V_per_m2": -0.21, "asymmetry": 0.06, "isotope": "25Mg", "quadrupole_coupling_size_MHz": 0.995, "highest_NQR_line_MHz": 0.298}, "Hf": {"Vzz_1e21_V_per_m2": 3.03, "asymmetry": 0.51, "isotope": "177Hf", "quadrupole_coupling_size_MHz": 247, "highest_NQR_line_MHz": 51.4}, "Zr1": {"Vzz_1e21_V_per_m2": -1.3, "asymmetry": 0.28, "isotope": "91Zr", "quadrupole_coupling_size_MHz": 5.53, "highest_NQR_line_MHz": 1.64}, "Zr2": {"Vzz_1e21_V_per_m2": -1.2, "asymmetry": 0.74, "isotope": "91Zr", "quadrupole_coupling_size_MHz": 5.12, "highest_NQR_line_MHz": 1.42}, "N1": {"Vzz_1e21_V_per_m2": 0.59, "asymmetry": 0.42, "Vzz_axis": "along its bonds to Mg and Zr", "isotope": "14N", "quadrupole_coupling_size_MHz": 0.293, "highest_NQR_line_MHz": 0.25}, "N2": {"Vzz_1e21_V_per_m2": 0.27, "asymmetry": 0.23, "Vzz_axis": "along its bonds to Mg and Zr", "isotope": "14N", "quadrupole_coupling_size_MHz": 0.131, "highest_NQR_line_MHz": 0.106}}}, "structure": {"cell": {"a": 5.537, "b": 9.6, "c": 5.567, "beta": 109.4}, "sites": [["Mg", "2a", 0, 0, 0], ["Hf", "4g", 0, 0.3342, 0], ["Zr", "2d", 0, 0.5, 0.5], ["Zr", "4h", 0, 0.1623, 0.5], ["N", "4i", 0.2514, 0, 0.7628], ["N", "8j", 0.2473, 0.1663, 0.2439]], "relaxed_in": "r²SCAN", "starting_structure": "a calculated one from the Alexandria database"}, "ground_state": {"method": "r²SCAN", "program": "dft", "energy_above_hull_meV_per_atom": 25, "magnetic_order": "none"}, "notes_on_the_results": {"notes": ["At N2, a coarser mesh of k-points changes the gradient by 11%.", "By Löwdin's projections, N1's p orbital along the axis of Vzz holds 1.47 electrons, and the two across it 1.44 each on average; N2's p orbital along the axis of Vzz holds 1.47 electrons, and the two across it 1.45 each on average. These counts move charge from anions to cations, so they compare only between sites with like neighbours, and to about 0.03 electron. In our tests an imbalance of under 0.2 electron followed the gradient poorly.", "At Mg, Hf, Zr1 and Zr2, a coarser mesh of k-points may change the gradient by up to a quarter, or by 0.04 × 10²¹ V/m² where it is small."]}, "run_times": {"this_property": ["r²SCAN single point with electric field gradients, 2 runs (12 atoms): 11 s (648 k-points) and 20 s (1,584 k-points) on 16 vCPUs (AMD EPYC).", "r²SCAN single point (12 atoms, 648 k-points): 18 s on 16 vCPUs (AMD EPYC).", "Together these used 13 vCPU-minutes."]}}